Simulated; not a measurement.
{"formula": "Na2CuBr4", "space_group": "C2/m", "property": "orbital make-up of the electronic states", "method": {"name": "r²SCAN+U+rVV10 (U = 3 eV on Cu), with Löwdin's projections of the states", "program": "our DFT code", "known_error": "In our tests on eleven compounds of Cr to Ni, VASP's U, which acts on other orbitals than our DFT code's, gave the d states 1 to 9 points more of the valence edge, in one made the lowest empty state another band's, and moved the d states' centre up by up to 0.4 eV and the anion's p down by up to 0.6 in the five where those were compared, while another choice of orbitals often changes a share by 10 to 60% of itself."}, "notes": ["Our DFT code projects the states on free atoms' orbitals, made orthogonal by Löwdin's method, and our own script averages over energy, so counts and shares are approximate.", "A shell's centre is the mean energy of the middle 80% of its filled states, over all its element's atoms, and its marks are the means around their 10% and 90% points. Its count includes its share of the bonds, so a formally empty shell has one too.", "Energies are from the valence-band top, and states are counted down to −12 eV, or −17 for Br 4p. A shell may have gaps between its marks, so its centre is a mean and needn't be a level. Weight in a distant band can pull a mark far out, and the centre too.", "The U lowers the filled states of the shell that it acts on and raises the empty ones, so these figures depend on its size.", "The shares of the highest filled and the lowest empty state are means over any states that are degenerate with them. Those within 0.3 eV can differ, since a flatter band nearby can outweigh that state.", "The rest of the states lies in shells that aren't named, such as most elements' outer s, or in no orbital, as between the atoms. Most metals' empty p shells aren't projected on, so their neighbours' counts and shares take in part of that weight.", "These states are calculated without spin–orbit coupling, which would split Br 4p.", "The remaining notes are on the crystal's structure and ground state.", "In our tests on five chlorides and bromides, the gap in r²SCAN with a U was up to 1.5 eV too narrow.", "r²SCAN+U+rVV10 can choose the wrong magnetic order, or give one to a crystal that really has none."], "caution": "The crystal's structure or ground state is in some doubt; see the notes after the results.", "structure": {"cell": {"a": 8.275, "b": 11.277, "c": 4.065, "beta": 90.61}, "sites": [["Na", "4e", 0.25, 0.25, 0], ["Cu", "2c", 0, 0, 0.5], ["Br", "4h", 0, 0.2211, 0.5], ["Br", "4i", 0.2289, 0, 0.8826]], "relaxed_in": "r²SCAN+U+rVV10 (U = 3 eV on Cu)", "starting_structure": "a calculated one, made by putting other elements into a structure from the Materials Project or the Crystallography Open Database and relaxing it with the learned potential PET-OMat"}, "values": {"filled_shells": {"Cu 3d": {"electrons_per_atom": 9.5, "centre_eV": -3.22, "lower_mark_eV": -4.4, "upper_mark_eV": -1.8}, "Br 4p": {"electrons_per_atom": 5.6, "centre_eV": -1.6, "lower_mark_eV": -3.3, "upper_mark_eV": -0.5}}, "shares_within_0.3_eV_of_the_valence_band_top_percent": {"Br 4p": 87, "Cu 3d": 12, "the rest": 1}, "shares_within_0.3_eV_of_the_conduction_band_bottom_percent": {"Br 4p": 53, "Cu 3d": 45, "the rest": 2}, "shares_of_the_highest_filled_state_percent": {"Br 4p": 87, "Cu 3d": 12, "the rest": 1}, "shares_of_the_lowest_empty_state_percent": {"Br 4p": 51, "Cu 3d": 46, "the rest": 2}}, "ground_state": {"method": "r²SCAN+U+rVV10", "program": "our DFT code", "energy_above_hull_meV_per_atom": 40, "magnetic_order": "antiferromagnetic"}, "notes_on_the_results": {"notes": ["The remaining notes are on the crystal's structure and ground state.", "The electrons with a U may settle in several states, and this is the lowest that a search found in this cell."]}, "run_times": {"this_property": ["Our DFT code, r²SCAN+U+rVV10 single point with density of states (14 atoms, 54 k-points, 490-point k-mesh for the density of states, spin-polarised): 58 s on 16 vCPUs (Intel Xeon)."]}}